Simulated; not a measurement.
{"formula": "Ba2B4Se13", "space_group": "P2_1/c", "property": "point defect", "of": {"defect": "Br on Se's site", "site": ["Se", "4e", 0.4552, 0.2255, 0.9426]}, "method": {"name": "HSE06 supercell at one k-point, with the atoms held where r²SCAN left them after a search in PBEsol, and corrected for its size", "program": "VASP 6.6.1, with our DFT code for the band gap and the permittivities, and pydefect 0.10.1 for the correction"}, "notes": ["Charges from +1 to −1 were calculated, in a supercell of 76 atoms whose images lie 11.8 Å apart. There, at one mean-value k-point, away from Γ, VASP relaxed 13 defect structures with PBEsol, and then, with r²SCAN, the best at each charge that the defect held. A relaxation stops, often at its first step in the second functional, once it is predicted to gain under 4 meV more in the first or 8 meV in the second, and that gain is counted. One that runs out of steps may have up to 50 meV left. The size correction (after Kumagai and Oba) uses a static permittivity of 8.4 to 11.1 by axis. Of three sites it is on the one that is lowest at a charge of +1, by 0.36 and 0.46 eV in PBEsol. Its other charges were started only there, and on another site its levels may differ. Of the 13 sites that Se has, only three were calculated.", "Only the nearest neighbours are listed, so longer bonds may be left out.", "The remaining notes are on the crystal's structure and ground state.", "The gap in r²SCAN is typically 20 to 30% too narrow, by our tests."], "caution": "Some of these results are doubtful; see the notes after them.", "values": {"host_band_gap_eV": 2.25, "stable_charges": [1, 0, -1], "transition_levels": [{"charges": "+1/0", "above_valence_band_eV": 0.88, "below_conduction_band_eV": 1.37}, {"charges": "0/-1", "above_valence_band_eV": 0.94, "below_conduction_band_eV": 1.31}]}, "structure": {"cell": {"a": 12.89, "b": 11.791, "c": 13.103, "beta": 103.54}, "sites": [["Ba", "4e", 0.1028, 0.1008, 0.2197], ["Ba", "4e", 0.3624, 0.5909, 0.1081], ["B", "4e", 0.0299, 0.726, 0.0876], ["B", "4e", 0.2167, 0.2204, 0.52], ["B", "4e", 0.2368, 0.7314, 0.2948], ["B", "4e", 0.4842, 0.7269, 0.3993], ["Se", "4e", 0.0395, 0.1501, 0.8381], ["Se", "4e", 0.0864, 0.1153, 0.4878], ["Se", "4e", 0.1026, 0.6823, 0.4905], ["Se", "4e", 0.1323, 0.6254, 0.1951], ["Se", "4e", 0.1655, 0.6734, 0.8915], ["Se", "4e", 0.1849, 0.1131, 0.9844], ["Se", "4e", 0.2821, 0.2061, 0.6777], ["Se", "4e", 0.2976, 0.6422, 0.7144], ["Se", "4e", 0.3107, 0.1433, 0.433], ["Se", "4e", 0.3543, 0.621, 0.3706], ["Se", "4e", 0.419, 0.1545, 0.1857], ["Se", "4e", 0.4415, 0.6087, 0.8637], ["Se", "4e", 0.4552, 0.2255, 0.9426]], "relaxed_in": "r²SCAN", "starting_structure": "a measured one from the Crystallography Open Database"}, "ground_state": {"method": "r²SCAN", "program": "our DFT code", "energy_above_hull_meV_per_atom": 0, "magnetic_order": "none"}, "notes_on_the_results": {"notes": ["VASP then ran HSE06 on three of the defect's structures and on the perfect cell, with the atoms held. Those are the states that were stable in r²SCAN or might become so, and the hybrid hasn't tested any other charge. The valence-band top is the perfect cell's highest level, moved by r²SCAN's step from its k-point to the true top, and the gap of 2.2 eV is HSE06's by our DFT code.", "As the Fermi level rises through the gap, the defect's charge goes from +1 to 0, then −1. (+1/0) lies 0.88 eV above the valence-band top and 1.37 eV below the conduction-band bottom. (0/−1) lies 0.94 eV above the valence-band top and 1.31 eV below the conduction-band bottom.", "Counting from the valence-band top, the study from r²SCAN's energies, in the same gap, has (+1/0) at 0.78 eV; (0/−1) at 0.91 eV.", "At a charge of +1, it has 1 B at 2.07 Å, where Se had 1 B at 2.04 Å and 1 Se at 2.40 Å (of which 1 Se is now 3.41 Å away), and one Se atom has moved 1.1 Å away from the defect's site. At a charge of 0, with one unpaired electron and 85% of the atoms' spin on two Se, it has 1 B at 2.05 Å, where Se had 1 B at 2.04 Å and 1 Se at 2.40 Å (of which 1 Se is now 3.41 Å away), and lies 0.3 Å off the site, and one Se atom has moved 0.7 Å away from the defect's site. At a charge of −1, it has 1 B at 2.05 Å, where Se had 1 B at 2.04 Å and 1 Se at 2.40 Å (of which 1 Se is now 3.49 Å away), and lies 0.8 Å off the site.", "The charge 0 is stable by only 0.03 eV, which is within this method's error, so it may not be stable at all."], "on_the_method": {"known_error": "Twenty donors' levels were 0.13 eV from measured ones on average, but the eight deeper than 0.1 eV were 0.3 off and the worst 1.2."}}, "run_times": {"this_property": ["Our DFT code, r²SCAN single point (76 atoms, 6 k-points): 21 s on 16 vCPUs (AMD EPYC).", "Our DFT code, HSE06 single point with band energies (76 atoms, 2 k-points, bands at 1 k-point): 45 min on 32 vCPUs (AMD EPYC).", "Our DFT code, r²SCAN single point with band energies (76 atoms, 12 k-points, bands at 4 k-points): 39 s on 16 vCPUs (AMD EPYC).", "Our DFT code, r²SCAN DFPT Γ-point phonons, permittivity and Born charges with their ground state (76 atoms, 8 k-points, further k-points of its own for the field's response): 32 min on 16 vCPUs (AMD EPYC).", "pydefect, finite-size charge corrections, 14 runs: 2 to 3 s each on 4 vCPUs, summing to 30 s.", "Its runs, timed or not, include those on the perfect crystal, and the semilocal search for the defect's structures."]}}